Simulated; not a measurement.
{"formula": "Mg3CdTe4", "space_group": "P-43m", "property": "a dopant's or impurity's charge states, levels and formation energy", "of": {"defect": "H on Te's site"}, "series": ["Guests on Te's site in Mg3CdTe4 (P-43m)", "H on Te's site in different crystals"], "results": {"r²SCAN+rVV10": {"method": {"name": "r²SCAN+rVV10 supercell at one k-point, searched from several starting structures in PBEsol, corrected for its size, and set against HSE06's band edges, with the energies of the states that are stable or nearly so from a larger supercell of 96 atoms", "program": "VASP 6.6.1 for the supercells and the alignment of the band edges, and our DFT code for the host's permittivities, gap in HSE06 and competing phases, with our own scripts for the search, the relaxations and the size correction", "known_error": "As it's run here, 16 levels of single donors were 0.12 eV from measured ones on average, or 39% of their mean depth. It gave no value for 4 more, which may be the harder ones. The tests of the method as it's run here weren't blind: the calculation, and our rules for which values count, were refined after results on those cases had been seen, though nothing was fitted to them. With earlier builds and no larger supercell, a blind test missed our pass mark on 20 donors, whose depths were 0.15 eV from measured ones on average (75% of the mean depth). Formation energies were checked only for 8 interstitial 3d metals in Si, and were 0.43 eV (16%) from measured ones on average, and mostly too low.", "formation_energies": "They are VASP's, all lowered by 0.01 eV, which is our DFT code's difference from it on single points at a charge of +1, each with its own elements. That is because VASP's PAW files here are lighter."}, "values": {"host_band_gap_in_HSE06_eV": 2.75, "stable_charges": [1, -1], "further_charges_may_be_stable": true, "transition_levels": [{"charges": "+1/-1", "above_valence_band_eV": 1.86, "below_conduction_band_eV": 0.89}], "formation_energy_with_fermi_level_at_valence_band_top_eV": {"+1": 1.11, "-1": 4.83, "-2": 8.12}, "formation_energy_with_fermi_level_in_mid_gap_eV": 2.49, "growth_for_these_energies": {"favours_the_defect": "most", "chemical_potentials_from_elements_at_0_K_eV": {"Te": -1.03}, "in_equilibrium_with": ["elemental Cd", "H₂ gas at 1000 K and 1 bar", "solid CdTe from the Materials Project"]}}, "bader_charges": {"method": "Bader's partition of r²SCAN+rVV10's density in our DFT code, on VASP's structures and spins, in units of e. They are usually much smaller than formal charges.", "by_the_cell's_charge": {"+1": {"guest": -0.83, "atom_that_it_replaces": -1.36, "nearest_neighbours": [{"element": "Mg", "count": 2, "mean_charge": 1.62, "in_the_perfect_crystal": 1.6}]}, "−1": {"guest": -0.85, "atom_that_it_replaces": -1.36, "nearest_neighbours": [{"element": "Mg", "count": 2, "mean_charge": 1.62, "in_the_perfect_crystal": 1.6}]}}}, "second_code": {"method": "Our DFT code repeated the stable states in r²SCAN+rVV10 as single points on VASP's structures and spins, with its own PAW files and its own energies of the elements. It then searched each for a lower electronic state, with the spin free and the atoms held. The structures, the band edges, any change in a larger supercell and any hydrogen-like estimate are taken from the first calculation, so those aren't checked.", "levels_above_valence_band": {"(+1/−1)": {"VASP_eV": 1.86, "dft_eV": 1.88, "difference_as_percent_of_the_gap": 0.6}}, "formation_energy_from_the_elements_in_mid_gap": {"VASP_eV": 2.82, "dft_eV": 2.81, "difference_as_percent": -0.3}, "search_by_charge": {"+1": "It found no state more than 0.05 eV lower.", "−1": "It found no state more than 0.05 eV lower."}}, "g0w0": {"method": "Our DFT code ran G₀W₀ from r²SCAN, without spin–orbit coupling, on the host's own cell, with a k-mesh of 3×3×3, and on the defect's closed shells, with the supercell's 48 sites and one k-point. A closed shell's quasiparticle gives the level with the atoms held, and our own code corrects that for the cell's size, taking its charge as a point. VASP's energy of the relaxation that follows is added where an electron leaves, and subtracted where one arrives. A level that takes several electrons at once is the mean of its steps. These levels weren't converged in the cell's size or checked against measurements, and a d or f level can depend strongly on the functional from which G₀W₀ starts.", "host's_gap_eV": 3.29, "levels": {"(+1/−1)": {"r²SCAN+rVV10's_level_as_percent_of_HSE06's_gap": 68, "G₀W₀'s_level_above_its_valence_band_eV": 2.21, "as_percent_of_its_gap": 67, "steps": [{"from_charge": 1, "to_charge": 0, "G₀W₀'s_level_with_the_atoms_held_eV": 3.56, "r²SCAN+rVV10's_relaxation_energy_eV": 0.96}, {"from_charge": -1, "to_charge": 0, "G₀W₀'s_level_with_the_atoms_held_eV": 1.16, "r²SCAN+rVV10's_relaxation_energy_eV": 0.67, "change_in_a_larger_supercell_eV": -0.01}]}}}}, "HSE06": {"method": {"name": "HSE06 supercell at one k-point, with the atoms relaxed from where r²SCAN+rVV10 left them after a search in PBEsol, and corrected for its size, with r²SCAN+rVV10's changes of energy in a larger supercell of 96 atoms", "program": "Our DFT code, after the semilocal runs in VASP 6.6.1, with our own scripts for the search, the relaxations and the size correction", "known_error": "As it's run here, 19 levels of single donors were 0.10 eV from measured ones on average, or 32% of their mean depth. It gave no value for 1 more, which may be the harder ones. The tests of the method as it's run here weren't blind: the calculation, and our rules for which values count, were refined after results on those cases had been seen, though nothing was fitted to them. With an earlier build of VASP, no larger supercell and the atoms held, a blind test missed our pass mark on 20 donors, whose depths were 0.13 eV from measured ones on average (59% of the mean depth)."}, "values": {"host_band_gap_eV": 2.75, "stable_charges": [1, -1], "transition_levels": [{"charges": "+1/-1", "above_valence_band_eV": 1.94, "below_conduction_band_eV": 0.82}]}}, "DD-RSH-CAM": {"method": {"name": "DD-RSH-CAM supercell at one k-point, with the atoms relaxed from where r²SCAN+rVV10 left them after a search in PBEsol, and corrected for its size, with r²SCAN+rVV10's changes of energy in a larger supercell of 96 atoms", "program": "Our DFT code, after the semilocal runs in VASP 6.6.1, with our own scripts for the search, the relaxations and the size correction", "known_error": "As it's run here, 20 levels of single donors were 0.15 eV from measured ones on average, or 50% of their mean depth, and mostly too deep. The tests of the method as it's run here weren't blind: the calculation, and our rules for which values count, were refined after results on those cases had been seen, though nothing was fitted to them. With an earlier build of VASP, no larger supercell and the atoms held, a blind test missed our pass mark on 17 donors, whose depths were 0.19 eV from measured ones on average (79% of the mean depth)."}, "values": {"host_band_gap_eV": 3.35, "stable_charges": [1, -1], "transition_levels": [{"charges": "+1/-1", "above_valence_band_eV": 2.28, "below_conduction_band_eV": 1.08}]}}}, "formation_energy_from_the_elements_in_mid_gap": {"about": "The guest comes from its element at 0 K, and any atom that it replaces returns to its own, so no compound limits their chemical potentials. The Fermi level is in the middle of HSE06's gap, and each method has its own lowest charge there. The elements have r²SCAN's structures and magnetic orders in each method, but for weak moments and moves worth under 0.05 eV, and any change that r²SCAN found in a larger supercell is added in each. Unless it's noted otherwise, the r²SCAN and rev-vdW-DF2 values are VASP's, shifted by our DFT code's difference from it on single points in r²SCAN. The HSE06 value comes from the same code and supercells as its levels, with no dispersion forces. The rev-vdW-DF2 value comes from single points in VASP on r²SCAN's structures and spins, at each charge within 0.5 eV of the lowest in r²SCAN. HSE06's and rev-vdW-DF2's formation energies haven't been checked against measurements.", "r²SCAN+rVV10": {"program": "VASP, shifted towards our DFT code", "charge": 1, "energy_eV": 2.81}, "HSE06": {"program": "our DFT code", "charge": 1, "energy_eV": 2.71, "by_charge_with_fermi_level_at_valence_band_top_eV": {"+1": 1.34, "−1": 5.21}}, "rev-vdW-DF2": {"program": "VASP, shifted towards our DFT code", "charge": 1, "energy_eV": 2.45}, "agreement": {"on_the_sign": "they agree", "spread_eV": 0.36, "spread_as_percent_of_the_mean_size": 14}}, "explaining_quantities": {"about": "These are for the first supercell, and the charges that came out stable, except those whose energy is only an estimate. Each functional relaxes from the last one's structure, and stops once it's predicted to gain under 8 meV more (16 in r²SCAN, after its first step), so distances may be a few hundredths of an Å off its own minimum, or still the last one's. One k-point can split bonds that should be equal, by as much as 6% for a soft centre in a narrow gap, and so a splitting of that size doesn't show a real distortion. A guest's move off its site may be false too. Orbitals are Kohn–Sham ones at the supercell's one k-point, which misses the band edges, and count from that functional's own valence-band top with no correction for the cell's charge, so they aren't transition levels. The nearest atoms needn't all be bonded.", "host_band_edges_on_r²SCAN+rVV10's_structure_with_the_mean_potentials_aligned": {"r²SCAN+rVV10": {"valence_band_top_eV": 0.0, "conduction_band_bottom_eV": 2.4}, "HSE06": {"valence_band_top_eV": -0.29, "conduction_band_bottom_eV": 2.46}}, "host_static_permittivity_in_r²SCAN_principal_values": [7.9, 7.9, 7.9], "r²SCAN+rVV10": {"moments_and_shares": "within VASP's atomic spheres", "nearest_atoms_of_the_replaced_atom_Å": {"Mg": [2.78, 2.79, 2.79], "Cd": [2.83]}, "by_charge": {"+1": {"no_atom_moved_in_this_functional": true, "nearest_atoms_Å": {"Mg": [1.92, 1.92], "Te": [3.83, 3.85]}, "guest_off_its_site_Å": 1.03, "largest_move_of_a_host_atom_Å": 0.74, "the_cell's_moment_μB": 0, "highest_filled_orbital": {"eV": -0.28, "percent_on_the_guest": 0}, "lowest_empty_orbital": {"eV": 2.85, "percent_on_the_guest": 1}}, "-1": {"nearest_atoms_Å": {"Mg": [1.81, 1.85], "Cd": [3.31], "Te": [3.62]}, "guest_off_its_site_Å": 1.58, "largest_move_of_a_host_atom_Å": 1.2, "the_cell's_moment_μB": 0, "highest_filled_orbital": {"eV": 0.72, "percent_on_the_guest": 4}, "lowest_empty_orbital": {"eV": 3.03, "percent_on_the_guest": 0}}}}, "HSE06": {"moments_and_shares": "Hirshfeld's and Voronoi's, in our DFT code", "nearest_atoms_of_the_replaced_atom_Å": {"Mg": [2.78, 2.79, 2.79], "Cd": [2.83]}, "by_charge": {"+1": {"nearest_atoms_Å": {"Mg": [1.91, 1.92], "Te": [3.84, 3.86]}, "guest_off_its_site_Å": 1.03, "largest_move_of_a_host_atom_Å": 0.72, "the_cell's_moment_μB": 0, "highest_filled_orbital": {"eV": -0.3, "percent_on_the_guest": 0}, "lowest_empty_orbital": {"eV": 3.34, "percent_on_the_guest": 6}}, "-1": {"nearest_atoms_Å": {"Mg": [1.85, 1.86], "Cd": [3.34], "Te": [3.62]}, "guest_off_its_site_Å": 1.58, "largest_move_of_a_host_atom_Å": 1.2, "the_cell's_moment_μB": 0, "highest_filled_orbital": {"eV": 0.83, "percent_on_the_guest": 6}, "lowest_empty_orbital": {"eV": 3.44, "percent_on_the_guest": 4}}}}, "DD-RSH-CAM": {"moments_and_shares": "Hirshfeld's and Voronoi's, in our DFT code", "nearest_atoms_of_the_replaced_atom_Å": {"Mg": [2.78, 2.78, 2.78], "Cd": [2.84]}, "by_charge": {"+1": {"nearest_atoms_Å": {"Mg": [1.91, 1.91], "Te": [3.83, 3.85]}, "guest_off_its_site_Å": 1.04, "the_cell's_moment_μB": 0, "highest_filled_orbital": {"percent_on_the_guest": 0}, "lowest_empty_orbital": {"eV": 3.91, "percent_on_the_guest": 8}}, "-1": {"nearest_atoms_Å": {"Mg": [1.85, 1.85], "Cd": [3.36], "Te": [3.61]}, "guest_off_its_site_Å": 1.59, "largest_move_of_a_host_atom_Å": 1.18, "the_cell's_moment_μB": 0, "highest_filled_orbital": {"eV": 0.97, "percent_on_the_guest": 6}, "lowest_empty_orbital": {"eV": 4.03, "percent_on_the_guest": 5}}}}}, "structure": {"host": {"relaxed_in": "r²SCAN+rVV10", "relaxed_by": "our DFT code", "cell": {"a": 6.458}, "sites": [["Mg", "3c", 0, 0.5, 0.5], ["Cd", "1a", 0, 0, 0], ["Te", "4e", 0.2529, 0.2529, 0.2529]], "starting_structure": "an ordered model of a disordered alloy, made by putting other elements into a structure from the Materials Project or the Crystallography Open Database and relaxing it with the learned potential PET-OMat"}, "defect_in_r²SCAN+rVV10": {"supercell_vectors_Å": [[6.458, -6.458, 6.458], [6.458, -6.458, -6.458], [6.458, 12.917, 0.0]], "the_16_nearest_atoms_from_the_guest_by_charge_Å": {"+1": [["Mg", 0.62, -1.3, 1.27], ["Mg", 0.62, 1.26, -1.31], ["Te", 2.19, 3.14, 0.01], ["Te", 2.21, -0.02, 3.15], ["Te", 2.16, -0.06, -3.23], ["Te", 2.16, -3.24, -0.02], ["Mg", -3.08, 2.02, 1.96], ["Cd", -3.14, -2.01, -2.08], ["Te", -0.97, -3.03, 2.96], ["Te", -0.92, 2.95, -3.07], ["Mg", 3.87, 1.6, 1.61], ["Cd", 3.88, -1.67, -1.65], ["Te", -0.92, 3.16, 3.16], ["Te", -1.03, -3.29, -3.31], ["Mg", 0.64, 1.54, 4.83], ["Mg", 0.62, 4.84, 1.53]], "-1": [["Mg", 0.13, -1.3, 1.25], ["Mg", 0.16, 1.28, -1.33], ["Cd", -3.13, -0.75, -0.77], ["Te", 1.67, 3.21, 0.03], ["Te", 1.69, -0.02, 3.21], ["Te", 1.68, -3.26, 0.0], ["Te", 1.67, -0.04, -3.28], ["Mg", -3.31, 1.28, 1.24], ["Mg", 3.31, 1.6, 1.62], ["Cd", 3.32, -1.78, -1.76], ["Te", -1.57, -2.95, 2.96], ["Te", -1.61, 2.97, 2.97], ["Te", -1.47, 2.99, -3.05], ["Te", -1.77, -2.92, -2.98], ["Te", 4.89, -0.1, 0.01], ["Mg", -0.09, -4.69, -1.65]]}}}, "notes": {"on all the methods": ["Charges from +1 to −3 were calculated, in a supercell of 48 atoms whose images lie 11.2 Å apart. There, at one mean-value k-point, away from Γ, VASP relaxed 66 defect structures with PBEsol, and then, with r²SCAN+rVV10, the best at each charge that the defect held. A relaxation stops, often at its first step in the second functional, once it is predicted to gain under 4 meV more in the first or 8 meV in the second (16 after its first step), and that gain is counted. One that runs out of steps may have up to 50 meV left. The size correction (after Kumagai and Oba) uses a static permittivity of 7.9. Of the structures in PBEsol, 36 began from random distortions, at charges of +1, 0 and −1. Where PBEsol left other forms near the best there, the lowest few were relaxed in r²SCAN+rVV10 too. Last, seven in PBEsol began from the best structure of a nearby charge. That stage found no clearly lower state that is counted.", "Only the nearest neighbours are listed, so longer bonds may be left out.", "Every value leaves out spin–orbit coupling, which in r²SCAN+rVV10 narrows the host's gap by 0.26 eV (11%).", "The host was relaxed with its symmetry kept. On a coarser k-mesh that both codes took, VASP's gap with the supercell's PAW files differs from our DFT code's in HSE06 by −0.081 eV (−3.0%), and in DD-RSH-CAM by −0.085 eV (−2.5%). The conduction-band bottom is set by our DFT code's gap, so depths below it from VASP's cells would change by as much against VASP's own.", "DD-RSH-CAM's share of exact exchange comes from the electronic permittivity in r²SCAN, and wasn't made self-consistent. Fitted to the screening in the random-phase approximation on r²SCAN's bands, its inverse range is 1.11 Å⁻¹.", "The search can still miss a lower structure. In 91 settled defects of a random sample, twelve further random starting structures at each charge that they held lowered the least energy at some Fermi level by over 0.1 eV in 11, in r²SCAN's first supercell. The median of those falls was 0.4 eV (17% of the gap), and the largest 1.9 eV. Counting unstable charges too, 27 of 424 states fell by over 0.1 eV. This record's values include no such further random structures.", "To scale any error here, 0.1 eV is 3.6% of this crystal's gap in HSE06. The tests and other runs of ours that the methods' notes cite mostly used earlier builds of the programs."], "on r²SCAN+rVV10": ["Aligned by the mean electrostatic potential, HSE06's valence-band top lies 0.29 eV below r²SCAN+rVV10's, and its conduction-band bottom 0.06 eV above r²SCAN+rVV10's, whose gap is 2.40 eV with the supercell's settings. Unless it is said below, a deep level stays put while those edges move, so its depth changes by that edge's shift.", "With r²SCAN+rVV10, VASP also relaxed the states that are stable or nearly so in a larger supercell, of 96 atoms whose images lie 15.8 Å apart, and corrected them likewise. That changed their energies by +0.03 eV at +1, +0.03 eV at 0, 0.00 eV at 0 with the electron trapped and +0.01 eV at −1. The results include those changes, while the structures and the relaxation that follows a capture are the first cell's. Any other charge takes the change of the nearest one that was repeated without a trapped carrier. Counting from the valence-band top, the first cell alone gave (+1/−1) at 1.87 eV.", "The level (+1/−1) takes more than one electron at once, but there the charge 0 lies 0.01 eV higher with its electron self-trapped (and its self-interaction taken out), so near that a negative U isn't shown.", "At a charge of +1, it has 2 Mg at 1.92 Å, where Te had 3 Mg at 2.79 Å and 1 Cd at 2.83 Å (of which 1 Mg is now 4.17 Å away and 1 Cd is now 4.27 Å away), and lies 1.0 Å off the site, and one Cd atom has moved 0.7 Å away from the defect's site. At a charge of −1, it has 2 Mg at 1.81 to 1.85 Å, where Te had 3 Mg at 2.79 Å and 1 Cd at 2.83 Å (of which 1 Mg is now 3.76 Å away and 1 Cd is now 3.31 Å away), and lies 1.6 Å off the site, and one Cd atom has moved 1.2 Å towards the defect's site.", "These energies put the crystal 1 meV per atom above its competing phases of other formulas, which is within the functional's error, so it is taken as level with them, which narrows the chemical potentials' range or fixes them.", "The following capture's numbers are only for information, and aren't settled, since one of its two states is never stable. At a charge of 0 the defect can capture a hole from the valence-band top, which frees 1.87 eV. The atoms then move, by 12.6 amu^½ Å in mass-weighted distance, and give 0.91 eV to phonons, so the emission peaks at 0.96 eV. Of that relaxation, 0.08 eV is the correction for the cell's size, mostly for the ions' polarisation beyond it. The motion and its forces are only those within the cell. By the forces that set off that motion, the phonons' mean energy is 31 meV, and so the Huang–Rhys factor is 29. That makes the band 0.40 eV wide at half its height in the cold, and 0.54 eV at 300 K. The two states' parabolas cross 0.25 eV up, which is the classical barrier to capture without light. Any error in HSE06's gap passes into these energies. This capture is at the level (+1/0), 1.87 eV above the valence-band top and 0.88 eV below the conduction-band bottom. That isn't among the levels above, since the state at a charge of 0 misses being stable by 0.01 eV where it comes nearest. In that state the electron traps itself. 45% of its orbital is on one Cd, with 34% in all on three Te nearby. The Cd's 3 bonds to Te, of 2.76 Å, lengthen by between 0.17 and 0.22 Å. The Cd moves 1.11 Å relative to those neighbours.", "With the Fermi level at the valence-band top, the formation energy is 2.98 eV at a charge of 0 and 11.61 eV at −3. By these runs those charges are never stable, and in a larger cell the defect may not keep −3.", "H₂ is taken as no richer than at 1000 K and 1 bar, and all else is at 0 K.", "HSE06 often makes so wide a gap too narrow, by a few tenths of an eV or, in the widest, by over 2 eV, so levels may lie further from one edge or both than is given, and one just inside the true gap may be missed. The edges' error also passes into the formation energies of charged states, and of those with a shallow or localised carrier.", "The chemical potentials rest on energies at 0 K in r²SCAN+rVV10, by our DFT code, of the elements, the host and any competing phases, each relaxed within its symmetry and searched for lower magnetic states in small cells. Those phases were picked from lists of known and predicted crystals by earlier calculations and learned potentials' estimates, so one may have been missed. Unmeasured cells that seem to be only the host with a little of the guest weren't counted."], "on HSE06": ["Our DFT code then relaxed the perfect cell and six of the defect's structures in HSE06, on the same lattice but without dispersion forces. The perfect cell's atoms hardly moved. The valence-band top and the gap of 2.75 eV are HSE06's by our DFT code for the crystal's own cell, whose atoms were relaxed likewise, but on a k-mesh and with its symmetry kept. That hardly changed the gap.", "At each structure's end our DFT code searched for a lower electronic state, with the net spin free. The atoms were held in that search, so it can miss a state that is lower only once they have moved. For the states that count it found none more than 0.03 eV lower.", "With r²SCAN+rVV10, VASP also relaxed the states that are stable or nearly so in a larger supercell, of 96 atoms whose images lie 15.8 Å apart, and corrected them likewise. That changed their energies by +0.03 eV at +1, 0.00 eV at 0 and +0.01 eV at −1. HSE06 wasn't run in that cell, and its energies at those charges are given the same changes. Any other charge takes the change of the nearest one that was repeated without a trapped carrier. Where its own electron is spread and not trapped, that state takes the change of the one without it.", "As the Fermi level rises through the gap, the defect's charge goes from +1 to −1. (+1/−1) lies 1.94 eV above the valence-band top and 0.82 eV below the conduction-band bottom. It takes more than one electron at once (negative U), and there the charge 0 lies 0.30 eV higher.", "Counting from the valence-band top, the study from r²SCAN+rVV10's energies, in the same gap, has (+1/−1) at 1.86 eV.", "At a charge of +1, it has 2 Mg at 1.92 Å, where Te had 3 Mg at 2.79 Å and 1 Cd at 2.83 Å (of which 1 Mg is now 4.19 Å away and 1 Cd is now 4.24 Å away), and lies 1.0 Å off the site, and one Cd atom has moved 0.7 Å away from the defect's site. At a charge of −1, it has 2 Mg at 1.86 Å, where Te had 3 Mg at 2.79 Å and 1 Cd at 2.83 Å (of which 1 Mg is now 3.78 Å away and 1 Cd is now 3.34 Å away), and lies 1.6 Å off the site, and one Cd atom has moved 1.2 Å towards the defect's site.", "The defect's own relaxation in HSE06 gained 0.01 eV at +1, 0.00 eV at 0, 0.01 eV at −1, 0.01 eV at −2 and 0.01 eV at −3.", "The following capture's numbers are only for information, and aren't settled, since one of its two states isn't counted as stable. At a charge of −1 the defect can capture a hole from the valence-band top, which frees 1.64 eV. The atoms then move, by 8.2 amu^½ Å in mass-weighted distance, and give 0.71 eV to phonons, so the emission peaks at 0.93 eV. Of that relaxation, 0.08 eV is the correction for the cell's size, mostly for the ions' polarisation beyond it. The motion and its forces are only those within the cell. By the forces that set off that motion, the phonons' mean energy is 32 meV, and so the Huang–Rhys factor is 22. That makes the band 0.35 eV wide at half its height in the cold, and 0.48 eV at 300 K. The two states' parabolas cross 0.31 eV up, which is the classical barrier to capture without light. Any error in HSE06's gap passes into these energies. This capture is at the level (0/−1), 1.64 eV above the valence-band top and 1.12 eV below the conduction-band bottom. That isn't among the levels above, since the state at a charge of 0 misses being stable by 0.30 eV where it comes nearest. In that state, with one unpaired electron and 55% of the atoms' spin on one Cd and one Mg, it has 2 Mg at 1.90 Å, where Te had 3 Mg at 2.79 Å and 1 Cd at 2.83 Å (of which 1 Mg is now 3.64 Å away and 1 Cd is now 3.48 Å away), and lies 1.2 Å off the site.", "HSE06 often makes so wide a gap too narrow, by a few tenths of an eV or, in the widest, by over 2 eV, so levels may lie further from one edge or both than is given, and one just inside the true gap may be missed."], "on DD-RSH-CAM": ["Our DFT code then relaxed the perfect cell and six of the defect's structures in DD-RSH-CAM, on the same lattice but without dispersion forces. The perfect cell's atoms moved by up to 0.01 Å, which gained 0.00 eV, and the defect's structures were given the same moves beforehand. The valence-band top and the gap of 3.36 eV are DD-RSH-CAM's by our DFT code for the crystal's own cell, whose atoms were relaxed likewise, but on a k-mesh and with its symmetry kept. That narrowed the gap by 0.01 eV. DD-RSH-CAM's share of exact exchange falls from 100% at short range to 18% at long range, which is the inverse of the crystal's electronic permittivity, and is half way between at 0.4 Å.", "At each structure's end our DFT code searched for a lower electronic state, with the net spin free. The atoms were held in that search, so it can miss a state that is lower only once they have moved. For the states that count it found none more than 0.03 eV lower.", "With r²SCAN+rVV10, VASP also relaxed the states that are stable or nearly so in a larger supercell, of 96 atoms whose images lie 15.8 Å apart, and corrected them likewise. That changed their energies by +0.03 eV at +1, 0.00 eV at 0 and +0.01 eV at −1. DD-RSH-CAM wasn't run in that cell, and its energies at those charges are given the same changes. Any other charge takes the change of the nearest one that was repeated without a trapped carrier. Where its own electron is spread and not trapped, that state takes the change of the one without it.", "As the Fermi level rises through the gap, the defect's charge goes from +1 to −1. (+1/−1) lies 2.28 eV above the valence-band top and 1.08 eV below the conduction-band bottom. It takes more than one electron at once (negative U), and there the charge 0 lies 0.27 eV higher.", "Counting from the valence-band top, the study from r²SCAN+rVV10's energies, in HSE06's gap of 2.8 eV, has (+1/−1) at 1.86 eV. That puts (+1/−1) 0.89 eV below HSE06's conduction-band bottom.", "At a charge of +1, it has 2 Mg at 1.91 Å, where Te had 3 Mg at 2.78 Å and 1 Cd at 2.84 Å (of which 1 Mg is now 4.20 Å away and 1 Cd is now 4.24 Å away), and lies 1.0 Å off the site, and one Mg atom has moved 0.7 Å away from the defect's site. At a charge of −1, it has 2 Mg at 1.85 Å, where Te had 3 Mg at 2.78 Å and 1 Cd at 2.84 Å (of which 1 Mg is now 3.80 Å away and 1 Cd is now 3.36 Å away), and lies 1.6 Å off the site, and one Cd atom has moved 1.2 Å towards the defect's site.", "At a charge of −3 it can rearrange, but the best such structure that was found misses being stable by 0.77 eV where it comes nearest: it has 2 Mg at 1.83 to 1.87 Å, where Te had 3 Mg at 2.78 Å and 1 Cd at 2.84 Å (of which 1 Mg is now 3.87 Å away and 1 Cd is now 3.40 Å away), and lies 2.2 Å off the site, and one Cd atom has moved 1.3 Å towards the defect's site.", "The defect's own relaxation in DD-RSH-CAM gained 0.01 eV at +1, 0.01 eV at 0, 0.01 eV at −1, 0.01 eV at −2 and 0.02 eV at −3.", "The following capture's numbers are only for information, and aren't settled, since one of its two states isn't counted as stable. At a charge of −1 the defect can capture a hole from the valence-band top, which frees 2.01 eV. The atoms then move, by 7.9 amu^½ Å in mass-weighted distance, and give 0.73 eV to phonons, so the emission peaks at 1.28 eV. Of that relaxation, 0.09 eV is the correction for the cell's size, mostly for the ions' polarisation beyond it. The motion and its forces are only those within the cell. By the forces that set off that motion, the phonons' mean energy is 33 meV, and so the Huang–Rhys factor is 22. That makes the band 0.37 eV wide at half its height in the cold, and 0.49 eV at 300 K. The two states' parabolas cross 0.56 eV up, which is the classical barrier to capture without light. Any error in DD-RSH-CAM's gap passes into these energies. This capture is at the level (0/−1), 2.01 eV above the valence-band top and 1.35 eV below the conduction-band bottom. That isn't among the levels above, since the state at a charge of 0 misses being stable by 0.27 eV where it comes nearest. In that state, with one unpaired electron and 56% of the atoms' spin on one Cd and one Mg, it has 2 Mg at 1.88 Å, where Te had 3 Mg at 2.78 Å and 1 Cd at 2.84 Å (of which 1 Mg is now 3.70 Å away and 1 Cd is now 3.50 Å away), and lies 1.3 Å off the site."]}, "run_times": ["HSE06 single point, with a search for lower states, in our DFT code, 2 runs (48 atoms): 502 to 604 s each on 8 vCPUs (AMD EPYC, Intel Xeon).", "HSE06 relaxation, with a search for lower states, in our DFT code, 7 runs (48 atoms): 200 to 1,273 s each on 8 vCPUs (AMD EPYC, Intel Xeon).", "HSE06 band edges of the host in our DFT code, 2 runs (8 atoms): 14 to 18 s each on 16 vCPUs (AMD EPYC).", "HSE06 relaxation of the host's own cell in our DFT code (8 atoms): 12 s on 8 vCPUs (Intel Xeon).", "DD-RSH-CAM single point, with a search for lower states, in our DFT code, 2 runs (48 atoms): 606 to 723 s each on 8 vCPUs (AMD EPYC).", "DD-RSH-CAM relaxation, with a search for lower states, in our DFT code, 7 runs (48 atoms): 582 to 1,802 s each on 8 vCPUs (AMD EPYC, Intel Xeon).", "DD-RSH-CAM band edges of the host in our DFT code, 2 runs (8 atoms): 34 to 38 s each on 16 vCPUs (AMD EPYC, Intel Xeon).", "DD-RSH-CAM relaxation of the host's own cell in our DFT code (8 atoms): 51 s on 8 vCPUs (Intel Xeon).", "HSE06 single point of a reference in our DFT code, 2 runs (2 to 3 atoms): 5 to 46 s each on 8 vCPUs (AMD EPYC).", "r²SCAN+rVV10 single point, with a search for lower states, in our DFT code, 3 runs (48 atoms): 66 to 210 s each on 8 vCPUs (AMD EPYC, Intel Xeon).", "r²SCAN+rVV10 single point of a reference in our DFT code, 2 runs (2 to 3 atoms): 4 to 7 s each on 8 vCPUs (AMD EPYC).", "G₀W₀ of the host in our DFT code (8 atoms): 13 s on 16 vCPUs (AMD EPYC).", "G₀W₀ of a doped supercell in our DFT code, 2 runs (48 atoms): 256 to 775 s each on 16 vCPUs (Intel Xeon)."]}